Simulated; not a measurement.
{"formula": "YNi6Si4", "space_group": "P-6m2", "property": "surface energy and work function", "of": {"face": "(1 0 -1 0)", "terminations": ["2 Ni, with Si at 0.73 Å beneath it as cut", "Y, with Ni at 0.40 Å beneath it as cut"]}, "method": {"name": "r²SCAN on a slab", "program": "dft", "known_error": "In our r²SCAN tests, work functions were 0.2 eV too low on average and up to 0.7 (37 faces of 16 crystals), and five elements' mean surface energies within 21% of measurement; compounds' are untested."}, "notes": ["The slab has no spin, so any moment that Ni would take up at the face is left out.", "The surface stress is rough: in our test on one face of a metal, it went from 0.8 to 1.9 N/m with the mesh and the thickness.", "The cut breaks 24.9 Y–Ni (2.97 to 3.30 Å), 16.6 Ni–Ni (2.72 Å), 12.4 Ni–Si (2.28 to 2.29 Å) and 8.3 Y–Si (2.90 Å) bonds per nm², for the two new faces together.", "The slab's two sides differ, so its energy and stress are their means, and any pair of numbers is in the order of the terminations.", "The slab is bare and stoichiometric. A learned potential (PET-OMat) chose its cut and starting positions, from which r²SCAN relaxed it, with its middle held. A reconstruction may have been missed, and no other thickness was tried."], "structure": {"cell": {"a": 6.552, "c": 3.681}, "sites": [["Y", "1a", 0, 0, 0], ["Ni", "3j", 0.5352, 0.4648, 0], ["Ni", "3k", 0.2049, 0.7951, 0.5], ["Si", "1c", "1/3", "2/3", 0], ["Si", "3k", 0.8028, 0.1972, 0.5]], "relaxed_in": "r²SCAN", "starting_structure": "a calculated one from the Alexandria database", "slab": {"atoms": 22, "thickness_A": 11.3, "surface_cell": {"a": 3.68, "b": 6.55, "gamma": 90.0}}}, "values": {"mean_surface_energy_J_per_m2": 2.1, "work_function_eV": [4.47, 2.7], "mean_tensile_surface_stress_averaged_over_directions_N_per_m": 0.2, "outer_atoms_move_out_from_slab_middle_A": [{"Ni": -0.21}, {"Y": -0.18}]}, "ground_state": {"method": "r²SCAN", "program": "dft", "energy_above_hull_meV_per_atom": 4, "magnetic_order": "none"}, "notes_on_the_results": {"notes": ["Another cut of this face gives 2.11 J/m², as the mean of its two sides."]}, "run_times": {"this_property": ["The learned potential PET-OMat, first guess at the structure, which DFT may not use (11 atoms): 12 s on 4 vCPUs (Intel Xeon).", "The learned potential PET-OMat, screening and relaxations of candidate slabs, 3 runs (at most 112 atoms): from 22 s (1 face) to 2.9 min (11 faces) on 16 vCPUs, summing to 4.5 min.", "r²SCAN relaxation in a fixed cell (55 atoms, 36 k-points, cell with vacuum, 5 steps): 1.8 min on 16 vCPUs (AMD EPYC).", "r²SCAN single point (55 atoms, 81 k-points, cell with vacuum): 2.5 min on 16 vCPUs (AMD EPYC).", "r²SCAN single point, 2 runs (11 atoms): 23 s (1,458 k-points) and 6.9 min (2,349 k-points) on 4 vCPUs.", "r²SCAN relaxation in a fixed cell, 3 runs (cell with vacuum): from 33 s (33 atoms, 36 k-points, 4 steps) to 59 s (44 atoms, 30 k-points, 5 steps) on 16 vCPUs (Intel Xeon), summing to 2.2 min.", "r²SCAN single point, 4 runs: from 35 s (33 atoms, 81 k-points, cell with vacuum) to 1.8 min (22 atoms, 900 k-points) on 16 vCPUs (Intel Xeon), summing to 4.8 min.", "r²SCAN single point (11 atoms, 1,620 k-points): 3.2 min on 4 vCPUs (Intel Xeon).", "Together these used 4.9 vCPU-hours.", "These runs were for 4 cuts of its faces together."]}}